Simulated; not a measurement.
{"formula": "RbTlBe2F6", "space_group": "Imma", "property": "refractive index and optical absorption", "method": {"name": "r²SCAN by independent particles, moved to HSE06's gap, without excitons, local fields, phonons or spin–orbit coupling", "program": "dft", "known_error": "In our tests on 54 crystals with direct gaps over 1.2 eV, it missed the refractive index measured below the gap by 3% on average, while Abbe numbers were about a quarter too high, and absorption near the edge was often only half the measured."}, "notes": ["If p, d or f levels of Tl form a band edge, spin–orbit coupling mixes them, which can shrink the spread between polarisations.", "The onsets share the error of HSE06's gap. In our tests on ten halides of Tl or Pb, HSE06 without spin–orbit coupling missed the measured gap by 0.3 eV on average, either way.", "In our tests on five halides of Tl or Pb, HSE06's gap with the coupling was 0.4 to 1.0 eV narrower than the measured one.", "Coordinates of k are in the reciprocal axes of the conventional cell.", "The remaining notes are on the crystal's structure and ground state.", "Without spin–orbit coupling, the gap in r²SCAN of a halide of Tl or Pb is typically about 10% too narrow.", "With spin–orbit coupling a gap in r²SCAN is usually too narrow, so it needn't be nearer the real one than the gap without."], "caution": "Some of these results are doubtful; see the notes after them.", "structure": {"cell": {"a": 7.134, "b": 10.972, "c": 7.76}, "sites": [["Rb", "4e", 0, 0.25, 0.2403], ["Tl", "4e", 0, 0.25, 0.7017], ["Be", "8f", 0.1631, 0, 0], ["F", "8h", 0, 0.0064, 0.8521], ["F", "16j", 0.2336, 0.1185, 0.4869]], "relaxed_in": "r²SCAN", "starting_structure": "a calculated one from the Alexandria database"}, "values": {"refractive_index_at_long_wavelengths": 1.54, "electronic_permittivity": 2.38, "refractive_index_at_589_nm": 1.56, "refractive_index_at_589_nm_by_polarisation": {"along a": 1.6, "along b": 1.53, "along c": 1.55}, "birefringence_at_long_wavelengths": 0.056, "birefringence_at_589_nm": 0.067, "abbe_number": 42, "onset_of_direct_absorption_at_1_per_μm_eV": 5.45, "onset_above_band_gap_eV": 0.0, "onset_of_direct_absorption_at_10_per_μm_eV": 5.56, "direct_absorption_at_589_nm_per_μm": 0, "efficiency_of_an_ideal_solar_cell_0.5_μm_thick_by_direct_absorption_percent": 0.0}, "ground_state": {"method": "r²SCAN", "program": "dft", "energy_above_hull_meV_per_atom": 48, "magnetic_order": "none"}, "notes_on_the_results": {"notes": ["Every transition is moved up by 0.59 eV, which makes the least direct gap 5.45 eV, as in HSE06. That is also its band gap.", "The transition across r²SCAN's least direct gap, at the zone-boundary point k = (0, 1, 0), is allowed: its Kane energy 2|p|²/m is 3.77 eV, as a mean over polarisations (11 along a, 0.00 along b and 0.00 along c).", "Some polarisation reaches 1 per μm at 5.45 eV, and at 6.93 eV all of them do, a spread of 1.48 eV. By axis, it is first reached at 5.45 eV along a, 6.93 eV along b and 6.32 eV along c.", "Up to 12 eV, the mean ε₂, smoothed by 0.1 eV, has peaks of 1.6 at 5.8 eV, 2.7 at 7.8 eV and 2.2 at 8.7 eV.", "Spin–orbit coupling, which is left out, narrows the least direct gap by 0.26 eV, and may move the onsets by as much.", "The remaining notes are on the crystal's structure and ground state.", "The crystal's relaxation moved far from the starting structure.", "The crystal's relaxation began in space group C2/c with 20 atoms in the primitive cell, and ended within 0.03 Å of the higher symmetry of space group Imma."]}, "run_times": {"this_property": ["HSE06 single point with band energies (20 atoms, 3×3×3 k-mesh, bands at 3 k-points): 16 s on 16 vCPUs (Intel Xeon).", "r²SCAN single point with independent-particle optics (20 atoms, 4×4×4 k-mesh, 132 bands, k·p interpolation between the k-points): 84 s on 4 vCPUs (Intel Xeon).", "r²SCAN single point with independent-particle optics (20 atoms, 4×4×4 k-mesh, 1 k-point for the optics, 40 empty bands): 30 s on 4 vCPUs (Intel Xeon).", "Together these used 12 vCPU-minutes."]}}